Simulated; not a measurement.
{"formula": "TlFe(CO3)2", "space_group": "R-3", "property": "electric field gradients and quadrupole couplings", "method": {"name": "r²SCAN+U (U = 2.5 eV on Fe)", "program": "dft", "known_error": "In our tests on 74 crystals, none a known magnet or with a U, 83 quadrupole couplings lay typically 10% from the measured ones, but small ones can be far off, and in four salts with nearly degenerate d orbitals Fe's Mössbauer splittings were mostly 1.6 to 3 times too large."}, "notes": ["The gradients are for atoms at rest. Vzz is the tensor's principal value of largest size. A coupling is the size of eQVzz/h, for the isotope's tabulated quadrupole moment Q (Stone, IAEA, INDC(NDS)-0833, 2021).", "Spin–orbit coupling is left out, which can move the gradients at and beside Tl. In our tests it moved some heavy elements' by next to nothing, and Bi's in Bi₂Se₃ by over half.", "We haven't compared a gradient at Tl with measurement, so the known error doesn't cover it.", "The gradients are those of the magnetic state, whose order, uneven filling of the orbitals or slight distortion can give a site a gradient or an asymmetry that the structure's symmetry forbids. Where it makes a site's atoms differ, the largest is given. An NQR line leaves out the hyperfine field of that order, which would split it.", "The remaining notes are on the crystal's structure and ground state.", "A non-collinear magnetic order, of which none was calculated, may be lower.", "In our tests on oxides, the gap in r²SCAN with a U missed measured ones by 0.5 eV on average, and was about as often too wide as too narrow.", "r²SCAN+U can choose the wrong magnetic order, or give one to a crystal that really has none."], "caution": "Some of these results are doubtful; see the notes after them.", "structure": {"cell": {"a": 4.849, "c": 19.102}, "sites": [["Tl", "3a", 0, 0, 0], ["Fe", "3b", 0, 0, 0.5], ["C", "6c", 0, 0, 0.2256], ["O", "18f", 0.0453, 0.4341, 0.8941]], "relaxed_in": "r²SCAN+U (U = 2.5 eV on Fe)", "starting_structure": "a guess, made by putting other elements into another crystal's structure, and relaxing or resizing it with learned potentials"}, "values": {"sites": {"Tl": {"Vzz_1e21_V_per_m2": -11.5, "asymmetry": 0.0}, "Fe": {"Vzz_1e21_V_per_m2": 1.24, "asymmetry": 0.06}, "C": {"Vzz_1e21_V_per_m2": 2.89, "asymmetry": 0.01}, "O": {"Vzz_1e21_V_per_m2": 12.3, "asymmetry": 0.99, "isotope": "17O", "quadrupole_coupling_size_MHz": 7.61, "highest_NQR_line_MHz": 2.02}}}, "ground_state": {"method": "r²SCAN+U", "program": "dft", "energy_above_hull_meV_per_atom": 0, "magnetic_order": "antiferromagnetic"}, "notes_on_the_results": {"notes": ["By Löwdin's projections, O's p orbital along the axis of Vzz holds 1.45 electrons, and the two across it 1.73 each on average. These counts move charge from anions to cations, so they compare only between sites with like neighbours, and to about 0.03 electron. In our tests such counts followed large changes of a gradient, but not always those of about 10%.", "Where the asymmetry is near 1, Vzz's sign and axis say little."]}, "run_times": {"this_property": ["r²SCAN+U single point with electric field gradients (20 atoms, 196 k-points, spin-polarised): 48 s on 16 vCPUs (Intel Xeon).", "r²SCAN+U single point (20 atoms, 196 k-points, spin-polarised): 73 s on 16 vCPUs (Intel Xeon).", "Together these used 32 vCPU-minutes."]}}